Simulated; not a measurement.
{"material": "GaN with Zn on 4.17% of the cation sites and Hf on 4.17% of the cation sites, stress-free", "series": ["Wurtzites with 2 Zn on cation sites and 2 Hf on cation sites, in a cell of 48 formula units, stress-free: the host changes", "GaN with 2 X on cation sites and 2 Hf on cation sites, in a cell of 48 formula units, stress-free: the element X changes", "GaN with 2 Zn on cation sites and 2 X on cation sites, in a cell of 48 formula units, stress-free: the element X changes", "GaN with n Zn on cation sites and n Hf on cation sites, in a cell of 48 formula units, stress-free: the number n changes"], "method": "Plane-wave PAW DFT in our DFT code, with static nuclei, in a neutral periodic cell of 48 formula units, Ga44Zn2Hf2N48. Structures were searched with the learned potential PET-MAD, which also proposed the steps, and relaxed on r²SCAN+rVV10's forces at the k-point (¼, ¼, ¼). Values in r²SCAN, PBEsol and LDA are each relaxed again in that functional, on its own lattice, and HSE06's are single points on the r²SCAN+rVV10 structures. Energies, gaps and charges are taken on four k-points that include Γ, after a search for lower electronic states, which also tries spin in the main method, and in the others if the gap is narrow. A gap is between the last filled and the first empty level there, a defect's included. The smooth cutoff is centred at 570 eV, or 510 eV in HSE06. The cell's size and c/a are free, and it keeps its hexagonal shape. The cations are in one fixed quasi-random arrangement. Coordinations are Hoppe's effective ones, with their weighted bond lengths. The dopants' and vacancies' sites aren't searched again in the reversed state, so it can differ in energy. Uniform reversal is a climbing elastic band on which the columns of atoms along c are held in step. The atoms are otherwise free. A barrier is its top over the starting state. That top wasn't tested for a second unstable direction, so a lower way may lie beside it. The polarisation is half the charge that a reversal moves along c, by Berry phases. Those phases, and the images' and the reversed state's energies, are at (¼, ¼, ¼). The steepest slope is the field along c at which the band's own path would run downhill throughout. Nothing is relaxed in a field, so it only estimates the intrinsic coercive field. Real films switch by nuclei and moving walls, at lower fields. The free path holds no atoms, and its barrier depends on the cell's size. It was searched with PET-MAD, on which its way between the saddles rests. The other methods have only the saddle that is highest in the main one.", "known_errors": ["The checks against measurements give mean differences, for r²SCAN+rVV10 unless another method is named. Our marks were set beforehand. A value's is in brackets, and changes between compositions or stresses have to be within 50% of their size, with 80% going the right way.", "The polarisation, against the remanent one of AlScN, AlBN, AlYN, AlGdN, GaScN and ZnMgO films: 7% off on 15 values (mark 10%); the changes are 37% off; 6 of 6 go the right way. This met our marks.", "The steepest slope of a uniform reversal's energy against its polarisation, in stress-free cells, against alloy films' coercive fields: 4.0 times as large on 9 values (mark 50%). This missed our marks. In clamped AlScN it's 6 times. Films switch by nuclei and moving walls.", "That slope's relative changes, against those of coercive fields: the changes are 39% off; 12 of 14 go the right way. This met our marks.", "Barriers have no measured values. Other dopants weren't checked, nor the effects of vacancies.", "VASP's r²SCAN+rVV10 differs by 1% on 6 barriers (of 228 meV per formula unit on average).", "In undoped crystals, on 24 barriers (of 409 meV per formula unit on average), the differences from the RPA are 3% for r²SCAN+rVV10, 4% for r²SCAN, 8% for PBEsol, 4% for LDA and 2% for HSE06.", "The free path is searched twice, the second time harder, and the lower sound one is kept. ", "Our DFT code warns that the Berry phases' mesh is coarse, but 2×2×4 k-points changed 7 polarisations by 0.2% at most.", "Another quasi-random arrangement of the dopants changed 12 uniform barriers by 4% on average, and 19 meV per formula unit at most."], "starting_state": {"r²SCAN+rVV10": {"a_A": 3.196, "c_A": 5.188, "c_over_a": 1.623, "mean_u": 0.3775, "least_and_most_buckling_of_a_column_A": [0.58, 0.66], "volume_per_cation_site_A3": 22.95, "by_element": {"Ga": {"coordination": 4.0, "bond_A": 1.946, "bader_charge_e": 1.67}, "Zn": {"coordination": 4.0, "bond_A": 2.024, "bader_charge_e": 1.11}, "Hf": {"coordination": 4.0, "bond_A": 2.036, "bader_charge_e": 2.34}, "N": {"coordination": 4.0, "bond_A": 1.952, "bader_charge_e": -1.67}}}, "gap_eV": {"r²SCAN+rVV10": 2.21, "HSE06": 3.11}}, "uniform_reversal": {"by the layered hexagonal structure": {"motion": "Each buckled layer flattens, and buckles the other way.", "barrier_meV_per_formula_unit": {"r²SCAN+rVV10": 429.3, "r²SCAN": 435.3, "PBEsol": 408.4, "LDA": 424.6, "HSE06": 429.3}, "polarisation_uC_per_cm2": {"r²SCAN+rVV10": 131.8, "r²SCAN": 131.1, "PBEsol": 131.5, "LDA": 134.2}, "steepest_slope_as_a_field_there_and_back_MV_per_cm": {"r²SCAN+rVV10": [36.4, 35.5], "r²SCAN": [35.1, 34.3], "PBEsol": [34.6, 33.8], "LDA": [36.4, 35.4]}, "reversed_state's_energy_meV_per_formula_unit": {"r²SCAN+rVV10": 1.2, "r²SCAN": 1.2, "PBEsol": 1.1, "LDA": 1.1}, "r²SCAN+rVV10": {"anions'_mean_travel_against_the_cations_A": 1.27, "effective_charge_of_an_anion_over_that_travel_e": -2.97, "images": {"charge_switched_uC_per_cm2": [0.0, 6.9, 18.1, 36.9, 63.6, 95.9, 131.5, 167.3, 199.7, 226.4, 245.1, 256.6, 263.5], "energy_meV_per_formula_unit": [0.0, 21.9, 80.4, 171.0, 285.9, 388.2, 429.8, 387.8, 285.0, 170.1, 80.2, 22.5, 1.2], "largest_force_left_eV_per_A": 0.04}}, "top": {"r²SCAN+rVV10": {"a_A": 3.322, "c_A": 4.706, "c_over_a": 1.417, "mean_u": 0.4997, "least_and_most_buckling_of_a_column_A": [0.0, 0.01], "volume_per_cation_site_A3": 22.49, "by_element": {"Ga": {"coordination": 3.5, "bond_A": 1.941, "bader_charge_e": 1.7}, "Zn": {"coordination": 3.4, "bond_A": 2.002, "bader_charge_e": 1.14}, "Hf": {"coordination": 4.4, "bond_A": 2.075, "bader_charge_e": 2.38}, "N": {"coordination": 3.5, "bond_A": 1.948, "bader_charge_e": -1.71}}}, "gap_eV": {"r²SCAN+rVV10": 1.83, "HSE06": 2.65}}}}, "lowest_free_path_found": {"search": "PET-MAD relaxed 10 paths, towards 1 reversed state. The one that was kept, by its r²SCAN+rVV10 top, began as the route by the layered hexagonal structure, taken by single columns. It has 20 high summits in PET-MAD, of which r²SCAN+rVV10 refined 1.", "barrier_meV_per_formula_unit": {"r²SCAN+rVV10": 116.6, "r²SCAN": 110.1, "PBEsol": 109.3, "LDA": 117.1, "HSE06": 106.3}, "r²SCAN+rVV10": {"barrier_eV_per_cell": 5.6, "barrier_over_the_lowest_uniform_one": 0.27, "columns_at_the_top": {"under a fifth of the way": 7, "on their way": 1, "over four fifths of the way": 16}}, "top": {"r²SCAN+rVV10": {"a_A": 3.211, "c_A": 5.273, "c_over_a": 1.642, "mean_u": 0.5445, "least_and_most_buckling_of_a_column_A": [-0.68, 0.7], "volume_per_cation_site_A3": 23.54, "by_element": {"Ga": {"coordination": 3.9, "bond_A": 1.942, "bader_charge_e": 1.67}, "Zn": {"coordination": 3.9, "bond_A": 2.024, "bader_charge_e": 1.11}, "Hf": {"coordination": 4.0, "bond_A": 2.034, "bader_charge_e": 2.34}, "N": {"coordination": 3.9, "bond_A": 1.948, "bader_charge_e": -1.67}}}, "gap_eV": {"r²SCAN+rVV10": 2.05, "HSE06": 2.93}}}, "changes": {"from": "GaN, stress-free", "the barrier to uniform reversal by the layered hexagonal structure, in meV per formula unit": {"r²SCAN+rVV10": -60.9, "r²SCAN": -60.1, "PBEsol": -59.7, "LDA": -62.4, "HSE06": -60.4, "methods_agree_on_the_sign": "yes"}, "the barrier on the lowest free path found, in meV per formula unit": {"r²SCAN+rVV10": -9.6, "r²SCAN": -9.9, "PBEsol": -9.2, "LDA": -9.5, "HSE06": -10.1, "methods_agree_on_the_sign": "yes"}, "the polarisation that reverses by the layered hexagonal structure, in μC/cm²": {"r²SCAN+rVV10": -2.4, "r²SCAN": -2.4, "PBEsol": -2.2, "LDA": -2.4, "methods_agree_on_the_sign": "yes"}}, "r²SCAN+rVV10_structure_at_the_top_by_the_layered_hexagonal_structure": {"cell_A": [[9.965, 0.0, 0.0], [0.0, 11.507, 0.0], [0.0, 0.0, 9.413]], "fractional_positions": {"Ga": "0.0020 0.9999 0.9696; 0.1686 0.2481 0.9691; 0.0010 0.1670 0.2176; 0.1654 0.4161 0.2116; 0.9987 0.0003 0.4692; 0.1633 0.2479 0.4697; 0.9998 0.1667 0.7213; 0.1638 0.4151 0.7270; 0.9986 0.5004 0.9696; 0.1650 0.7529 0.9682; 0.0037 0.6666 0.2186; 0.1677 0.9184 0.2254; 0.9955 0.4989 0.4691; 0.1640 0.7535 0.4704; 0.0015 0.6656 0.7203; 0.1672 0.9186 0.7132; 0.3326 0.0009 0.9691; 0.4984 0.2482 0.9610; 0.3333 0.1664 0.2263; 0.5009 0.4104 0.2148; 0.5032 0.2473 0.4777; 0.3327 0.1645 0.7125; 0.3350 0.4994 0.9647; 0.4993 0.7537 0.9624; 0.3296 0.6684 0.2122; 0.4958 0.9214 0.2257; 0.5008 0.7550 0.4767; 0.3311 0.6691 0.7258; 0.4990 0.9203 0.7137; 0.6656 0.9992 0.9703; 0.8330 0.2481 0.9694; 0.6654 0.1658 0.2180; 0.8339 0.4123 0.2165; 0.6692 0.9996 0.4688; 0.8332 0.2485 0.4695; 0.6675 0.1647 0.7210; 0.8356 0.4150 0.7226; 0.6658 0.4978 0.9553; 0.8357 0.7520 0.9626; 0.8363 0.9203 0.2180; 0.6699 0.4969 0.4841; 0.8360 0.7512 0.4764; 0.6678 0.6682 0.7201; 0.8343 0.9189 0.7209", "Zn": "0.3325 0.0017 0.4696; 0.5001 0.4139 0.7253", "Hf": "0.3337 0.4995 0.4741; 0.6668 0.6658 0.2192", "N": "0.0013 0.0021 0.2179; 0.1664 0.2507 0.2181; 0.9983 0.1654 0.4703; 0.1567 0.4134 0.4674; 0.0002 0.0006 0.7206; 0.1658 0.2503 0.7203; 0.0004 0.1669 0.9683; 0.1678 0.4176 0.9709; 0.9987 0.5001 0.2153; 0.1663 0.7505 0.2188; 0.9998 0.6648 0.4716; 0.1611 0.9165 0.4676; 0.0001 0.4996 0.7232; 0.1656 0.7515 0.7194; 0.9998 0.6669 0.9668; 0.1654 0.9162 0.9708; 0.3315 0.0020 0.2054; 0.4994 0.2461 0.2195; 0.3324 0.1730 0.4714; 0.5095 0.4128 0.4590; 0.3322 0.9990 0.7331; 0.5011 0.2442 0.7188; 0.3330 0.1681 0.9672; 0.4992 0.4166 0.9799; 0.3328 0.5010 0.2275; 0.4913 0.7545 0.2190; 0.3336 0.6758 0.4707; 0.5052 0.9176 0.4710; 0.3277 0.5025 0.7110; 0.5011 0.7499 0.7197; 0.3332 0.6663 0.9671; 0.5007 0.9167 0.9681; 0.6670 0.9986 0.2178; 0.8340 0.2476 0.2182; 0.6690 0.1647 0.4683; 0.8333 0.4148 0.4705; 0.6681 0.9990 0.7211; 0.8331 0.2494 0.7204; 0.6665 0.1661 0.9704; 0.8327 0.4155 0.9683; 0.6681 0.4919 0.2179; 0.8424 0.7542 0.2197; 0.6673 0.6657 0.4622; 0.8341 0.9159 0.4694; 0.6719 0.5036 0.7213; 0.8337 0.7508 0.7190; 0.6670 0.6670 0.9766; 0.8339 0.9171 0.9692"}}, "run_times": ["one route's r²SCAN+rVV10 relaxations and elastic bands in our DFT code, with starts and steps from PET-MAD (96 atoms): 1,068 s on 4 vCPUs (AMD EPYC).", "a search for paths with PET-MAD, and its r²SCAN+rVV10 saddles in our DFT code (96 atoms): 2,532 s on 8 vCPUs (AMD EPYC).", "a search for paths with PET-MAD, and its r²SCAN+rVV10 saddles in our DFT code (96 atoms): 4,289 s on 16 vCPUs (AMD EPYC).", "r²SCAN+rVV10 single points in our DFT code, with a search for lower electronic states and Bader charges (96 atoms): 555 s on 8 vCPUs (AMD EPYC).", "the phases, bands and saddle relaxed again in r²SCAN, in our DFT code, with steps from PET-MAD (96 atoms): 863 s on 8 vCPUs (AMD EPYC).", "r²SCAN single points in our DFT code, with a search for lower electronic states (96 atoms): 345 s on 16 vCPUs (Intel Xeon).", "the phases, bands and saddle relaxed again in PBEsol, in our DFT code, with steps from PET-MAD (96 atoms): 630 s on 8 vCPUs (AMD EPYC).", "PBEsol single points in our DFT code, with a search for lower electronic states (96 atoms): 135 s on 16 vCPUs (AMD EPYC).", "the phases, bands and saddle relaxed again in LDA, in our DFT code, with steps from PET-MAD (96 atoms): 621 s on 8 vCPUs (AMD EPYC).", "LDA single points in our DFT code, with a search for lower electronic states (96 atoms): 119 s on 16 vCPUs (AMD EPYC).", "HSE06 single points in our DFT code, with a search for lower electronic states (96 atoms): 85 s on one H200.", "r²SCAN+rVV10 single points in our DFT code, with a search for lower electronic states and Berry phases (96 atoms): 403 s on 8 vCPUs (AMD EPYC).", "r²SCAN single points in our DFT code, with a search for lower electronic states and Berry phases (96 atoms): 454 s on 16 vCPUs (Intel Xeon).", "PBEsol single points in our DFT code, with a search for lower electronic states and Berry phases (96 atoms): 117 s on 16 vCPUs (Intel Xeon).", "LDA single points in our DFT code, with a search for lower electronic states and Berry phases (96 atoms): 106 s on 16 vCPUs (AMD EPYC)."]}